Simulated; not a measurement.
{"formula": "Ca2Pt4Sn3Sb", "space_group": "P-4m2", "property": "optical response and colour of a metal", "method": {"name": "r²SCAN", "program": "dft", "known_error": "In our tests on 21 metals, its reflectance near 633 nm missed the measured one by 4 percentage points in the median, but by 19 to 28 in copper, TiN and AuAl₂, and in an earlier test by 38 in VN."}, "notes": ["The spectrum is that of independent particles, without local fields or spin–orbit coupling. The free electrons' damping isn't calculated, but taken as 0.1 eV. The transitions between bands are smeared by 0.1 eV, and their lifetimes, which would smooth peaks and dips, are left out.", "A reflectance is a flat surface's at normal incidence, and the colour is that of its mirror reflection in daylight. They and ε are means over polarisations. The film is free-standing and has that mean ε, and the sunlight is AM1.5G. The sphere is far smaller than the wavelength, and a value for a range is a mean over photon energy.", "The lowest plasmon is taken as the first energy at which ε₁ rises through zero with an ε₂ under 2, or under 5 if that zero is sharp. The strongest peak of energy loss can lie far higher. Over 8 eV ε₁ often grazes zero, so the plasmon can be many eV wide, and another zero could have counted. Its energy hasn't been tested against measurement."], "structure": {"cell": {"a": 4.63, "c": 10.524}, "sites": [["Ca", "2g", 0, 0.5, 0.2385], ["Pt", "1a", 0, 0, 0], ["Pt", "1b", 0.5, 0.5, 0], ["Pt", "2g", 0, 0.5, 0.6274], ["Sn", "1c", 0.5, 0.5, 0.5], ["Sn", "2g", 0, 0.5, 0.8753], ["Sb", "1d", 0, 0, 0.5]], "relaxed_in": "r²SCAN", "starting_structure": "a calculated one from the Alexandria database"}, "values": {"unscreened_plasma_energy_of_free_electrons_eV": 4.55, "least_unscreened_plasma_energy_over_polarisations_eV": 2.17, "polarisation_of_plasmon_and_onset": "across c", "lowest_plasmon_eV": 11.94, "interband_onset_eV": null, "reflectance_percent": {"450 nm": 43, "550 nm": 61, "633 nm": 61, "650 nm": 62}, "permittivity_at_633_nm": {"ε1": -7.8, "ε2": 13}, "interband_ε2": {"0.5 eV": 59, "0.75 eV": 46, "1 eV": 41, "1.25 eV": 32, "1.5 eV": 20, "2 eV": 13, "3 eV": 6.1, "5 eV": 7.7}, "plasmonic_quality_−ε1/ε2_at_633_nm": 0.58, "colour_CIELAB": {"L*": 82, "a*": -5, "b*": 16, "C*": 17}, "sunlight_absorbed_by_an_opaque_piece_percent": 36, "daylight_through_a_10_nm_film_percent": 37, "width_of_hyperbolic_range_eV": 0.0, "absorption_of_a_small_sphere_in_water_um2_per_um3": {"400 to 700 nm": 29, "700 to 1350 nm": 4.7}, "mean_interband_ε2_from_800_to_2500_nm": 39}, "ground_state": {"method": "r²SCAN", "program": "dft", "energy_above_hull_meV_per_atom": 98, "magnetic_order": "none"}, "notes_on_the_results": {"notes": ["The free electrons' plasma energy is 4.55 eV (5.4 across c and 2.2 along c). The plasmon is given for light polarised across c, where the crystal conducts best. That polarisation's ε₁ first rises through zero at 3.32 eV, but with an ε₂ of 7.0 that is too damped to count as a plasmon. The lowest zero that is sharp, or has little loss, is the plasmon at 11.94 eV.", "Up to 8 eV, the mean ε₂ of the transitions between bands has a local peak of 7.7 at 5.0 eV. For light polarised across c, the ε₂ of the transitions between bands is already over 1 at 0.3 eV, the lowest energy that is looked at, so no onset is given. A clear window, in which it stays under 1 just above the plasmon, is looked for only where the plasmon lies under 5 eV.", "At 633 nm, depending on the polarisation, it reflects 59% across c and 66% along c, a contrast of 7 points.", "Between 0.5 and 5 eV, a small sphere of it in water absorbs with its most prominent peak at 2.69 eV, where its cross-section for each volume is 45 μm² per μm³ and ε is −2.0 + 5.1i for the polarisation that absorbs most. By 5 eV that cross-section has risen further, to 55. The sphere's plasmon needs ε₁ near −3.5 and a small ε₂.", "From 0.3 eV, the lowest energy that is looked at, to 1.01 eV, ε₁ is negative for one polarisation and positive for another, and that is the widest of several such stretches. But to count as hyperbolic it has to be larger in size than ε₂ in both, and no such range is 0.05 eV wide. Within that stretch it comes nearest at 0.30 eV, where ε is −257 + 198i across c and 44 + 99i along c."]}, "run_times": {"this_property": ["r²SCAN single point with independent-particle optics (10 atoms, 256 k-points, 128-point k-mesh for the optics, 172 bands, k·p interpolation between the k-points): 1.8 min on 4 vCPUs (Intel Xeon)."]}}